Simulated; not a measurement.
{"formula": "CaPdAuGa2", "space_group": "I-4m2", "property": "orbital make-up of the electronic states", "method": {"name": "r²SCAN, with Löwdin's projections of the states", "program": "our DFT code", "known_error": "In our tests on 61 crystals, our DFT code and VASP agreed within 0.05 eV on a centre and 1 point on a share nine times in ten, but another choice of orbitals often changes a share by 10 to 60% of itself, and typically moves a centre by 0.1 eV, or by 0.3 for an early metal's d and 0.7 for a metal's p."}, "notes": ["Our DFT code projects the states on free atoms' orbitals, made orthogonal by Löwdin's method, and our own script averages over energy, so counts and shares are approximate.", "A shell's centre is the mean energy of the middle 80% of its filled states, over all its element's atoms, and its marks are the means around their 10% and 90% points. Its count includes its share of the bonds, so a formally empty shell has one too.", "Energies are from the Fermi level, and states are counted down to −12 eV, or −17 for Ga 4s and Ga 4p. A shell may have gaps between its marks, so its centre is a mean and needn't be a level. Weight in a distant band can pull a mark far out, and the centre too.", "Densities of states are of both spins, and are converged to about 5%, except beside narrow peaks and in dips. Those at the Fermi level are averaged over about 0.1 eV, so beside a steep edge they take in its tail.", "The rest of the states lies in shells that aren't named, such as most elements' outer s, or in no orbital, as between the atoms. Most metals' empty p shells aren't projected on, so their neighbours' counts and shares take in part of that weight.", "The empty d shell of Ca is projected on for the shares, and not for the counts.", "The d shell of Ca is wide enough to take in part of the neighbours' states, so its weight at the Fermi level can be too high.", "These states are calculated without spin–orbit coupling, which would split Au 5d."], "values": {"filled_shells": {"Pd 4d": {"electrons_per_atom": 9.4, "centre_eV": -3.17, "lower_mark_eV": -4.6, "upper_mark_eV": -1.9}, "Au 5d": {"electrons_per_atom": 9.6, "centre_eV": -5.23, "lower_mark_eV": -6.3, "upper_mark_eV": -3.6}, "Ga 4s": {"electrons_per_atom": 1.3, "centre_eV": -6.74, "lower_mark_eV": -9.0, "upper_mark_eV": -1.5}, "Ga 4p": {"electrons_per_atom": 2.5, "centre_eV": -3.03, "lower_mark_eV": -6.6, "upper_mark_eV": -0.4}}, "states_at_the_fermi_level_per_eV_per_atom": 0.4, "mean_states_per_eV_per_atom_in_ranges_from_the_fermi_level": {"−1.5 to 0 eV": 0.43, "−0.3 to 0 eV": 0.41, "0 to 0.3 eV": 0.43, "0 to 1.5 eV": 0.39}, "shares_at_the_fermi_level_percent": {"Ga 4p": 48, "Ca 3d": 17, "Pd 4d": 12, "Ga 4s": 6, "Au 5d": 5, "the rest": 11}, "states_at_the_fermi_level_per_eV_per_atom_of_its_element": {"Ca 3d": 0.34, "Pd 4d": 0.24, "Au 5d": 0.11, "Ga 4s": 0.062, "Ga 4p": 0.48}}, "structure": {"cell": {"a": 4.426, "c": 10.028}, "sites": [["Ca", "2a", 0, 0, 0], ["Pd", "2c", 0, 0.5, 0.25], ["Au", "2d", 0, 0.5, 0.75], ["Ga", "4e", 0, 0, 0.3745]], "relaxed_in": "r²SCAN", "starting_structure": "a calculated one from the Alexandria database"}, "ground_state": {"method": "r²SCAN", "program": "our DFT code", "energy_above_hull_meV_per_atom": 68, "magnetic_order": "none"}, "notes_on_the_results": {"notes": ["Within 1.5 eV of the Fermi level the density of states, per eV and atom and averaged over about 0.1 eV, is highest (0.69) at −0.90 eV. It stays above half of that from −1.23 to +1.18 eV. Within 1.5 eV of the Fermi level it is lowest (0.13) at −1.45 eV."]}, "run_times": {"this_property": ["Our DFT code, r²SCAN single point with density of states, 2 runs (5 atoms, 9×9×9 k-mesh, 16×16×16 k-mesh for the density of states): 63 to 89 s each on 4 vCPUs (Intel Xeon).", "Of these, the runs added for the analysis of the shells (methods run: r²SCAN) used 5.9 vCPU-minutes.", "Of these, the runs added for the analysis of the Fermi level (methods run: r²SCAN) used 4.2 vCPU-minutes.", "A calculation may also rest on runs that weren't added for it."]}}